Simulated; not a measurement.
{"material": "amorphous SiO₂/largely crystalline HfO₂ with an oxide layer of Ac, at 3.6×10¹⁴ cations/cm²", "family": "thinner and thicker dipole layers between amorphous silica and largely crystalline hafnia", "design": {"dopant": "Ac", "codopant": null, "share": 50, "cations": 4}, "added_cations_1e14_per_cm2": {"Ac": 3.63}, "method": "Learned potentials made this structure. NEP89 quenched the two films, and PET-MAD relaxed them, and then, with every mass set to 25 u, melted the middle of the stack at 5000 K, held it at 3200 K for 4.5 ps, cooled it to 1400 K in 9 ps and then to 100 K, and relaxed it. r²SCAN at 500 eV (PAW, Γ point, dipole correction) then relaxed it for up to 12 steps, towards 0.12 eV/Å. Atoms tagged 0 stayed where the potentials put them, and those tagged 2 moved as one body. The undoped stacks' and crystalline oxides' values were calculated beforehand in the DFT code, with the same PAW files. A threshold shift is the vacuum step of a blank, which is the same stack with a layer of HfO₂, less this stack's. The blank's layer has as many cations as this one. What HSE06 adds to the blank is taken from a blank with eight. No cell was tested for whether bonds still join the silica to the hafnia.", "check_against_measurements": "At this dose the method failed its check. With La, Al and Y, mean shifts from the blank were 0.165 V off, where predicting no shift gives 0.166, though the three came out in the measured order. From the stack with no layer, which wasn't the check's zero, they were 0.05 V off. The measured values were interpolated or scaled from other doses, and the other elements and quantities are unchecked at this one. No measured shift was compared for Ac.", "limits": "There is no silicon channel, gate metal or fixed charge, and the layer was put at the interface by hand. The potentials have no explicit long-range electrostatics. PET-MAD's energies favour large dipoles more than r²SCAN's do, so it probably exaggerates differences between layers. The slab's free faces can set its gap. The melt's height is fixed by an assumed volume for each oxide, which the added thickness mostly repeats.", "note": "This is one small glass. Its step scatters from glass to glass by 0.6 to 1.2 V, depending on the layer, so only the mean of many is a prediction. A state's shares are as the DFT code divides it among the atoms, and another division would give other shares.", "zero_of_the_shifts": "The blank only adds HfO₂ to HfO₂, which should shift nothing, yet its vacuum step lies 0.21 ± 0.05 V from that of the stack with no layer, for an unknown cause. So the zero of these shifts is unsure by about that much, and those from the blank were mostly more negative than the measured ones.", "threshold_shift_of_all_cells_V": {"mean": -0.321, "standard_error": 0.074, "cells": 128, "mean_from_the_stack_with_no_layer": -0.108}, "r2SCAN": {"vacuum_step_hafnia_less_silica_eV": -2.396, "slab_gap_eV": 3.065, "highest_filled_state_shares": {"Si": 0.03, "O": 0.95, "Hf": 0.01, "Ac": 0.01}, "lowest_empty_state_shares": {"Si": 0.0, "O": 0.42, "Hf": 0.58, "Ac": 0.0}, "threshold_shift_V": 1.329, "largest_force_left_eV_per_angstrom": 0.096, "dopants": {"Ac": {"effective_coordination_number": 6.2, "oxygen_bond_angstrom": 2.541, "share_of_its_oxygens_on_Si": 0.57, "share_of_its_oxygens_on_Hf": 0.71}}, "Si_O_Si_bridges": 41, "oxygens_on_one_Si": 14, "O_O_bonds": 0}, "structure_from_the_learned_potentials": {"cell_angstrom": [10.5, 10.5, 28.0], "elements": "Si Si Si O O Si O Si O O O O O Si O Si O Si O O O Si O O Si O O O O O Si Si Si O Si Si O Si O O O O Si O Si O O O O O Si Si O O O Si Si O O O Si O O Si O O O O O O O O Hf O O O Hf O O O O O O O O O O O Hf Hf O O O O Hf O Hf Hf Hf Hf Hf O O O O Hf O Hf O Hf Hf O O O O Hf O O Hf O Hf Hf Hf O O Hf Hf O Hf Hf O O O O Hf O O O O O O O O O Ac O Ac O O Ac Ac O O O", "tags": "1000001001111010101000100000111111001100000110100011111111101111011010001222122122122221111112211121212112121222112111222112211122122121112212211111111111", "positions_angstrom": [[4.015, 5.587, 11.744], [4.351, 6.326, 8.811], [2.448, 8.462, 7.963], [2.838, 4.144, 6.122], [7.627, 9.33, 5.265], [5.653, 1.527, 7.712], [5.261, 0.624, 8.997], [7.677, 0.293, 5.959], [6.146, 0.677, 6.392], [9.014, 3.815, 15.629], [0.746, 6.699, 13.686], [3.787, 6.309, 10.318], [9.04, 6.224, 15.32], [7.079, 5.138, 6.065], [1.952, 8.961, 12.681], [1.261, 4.443, 6.372], [1.177, 3.233, 10.632], [0.442, 7.311, 6.313], [3.912, 9.772, 11.001], [1.574, 8.473, 6.579], [0.241, 3.421, 5.571], [9.214, 2.897, 5.887], [8.583, 5.06, 12.144], [8.537, 1.519, 5.228], [8.112, 7.9, 5.895], [5.745, 7.101, 8.653], [7.882, 7.853, 7.516], [10.353, 6.924, 7.764], [0.748, 1.984, 8.705], [9.172, 10.209, 12.014], [0.028, 7.621, 9.285], [9.736, 10.367, 10.498], [9.068, 5.474, 10.69], [9.453, 4.186, 9.721], [7.291, 6.694, 8.505], [4.309, 4.074, 6.801], [2.872, 0.879, 13.144], [3.291, 9.961, 12.519], [3.362, 9.729, 8.31], [4.557, 2.524, 7.113], [8.149, 4.062, 5.503], [8.451, 0.153, 7.377], [8.473, 1.536, 8.245], [9.641, 8.952, 9.7], [3.879, 0.088, 9.584], [7.405, 5.312, 7.657], [1.507, 8.273, 9.267], [3.285, 7.091, 7.877], [7.002, 2.208, 8.315], [9.685, 7.836, 5.46], [9.835, 7.238, 14.363], [10.055, 2.596, 15.772], [7.929, 6.407, 9.933], [3.507, 4.129, 11.956], [6.948, 8.75, 11.824], [8.166, 9.196, 12.77], [1.478, 1.699, 10.121], [8.926, 1.048, 9.729], [7.586, 9.922, 14.093], [4.376, 4.826, 8.235], [2.121, 7.558, 13.564], [2.494, 8.123, 15.009], [9.294, 1.171, 15.719], [0.339, 3.546, 9.18], [0.984, 4.418, 7.992], [3.034, 1.403, 9.963], [5.574, 5.821, 12.128], [9.368, 2.627, 7.485], [10.374, 6.492, 10.446], [7.318, 6.586, 5.33], [1.026, 5.926, 5.734], [5.529, 4.662, 5.875], [1.877, 9.818, 18.671], [4.088, 6.468, 20.949], [6.575, 1.222, 22.708], [4.088, 9.968, 20.951], [6.845, 2.919, 18.702], [6.617, 6.469, 20.752], [1.37, 6.464, 20.772], [5.909, 6.069, 16.92], [6.574, 4.72, 22.706], [3.776, 1.215, 22.769], [5.322, 1.14, 19.147], [9.015, 8.216, 22.772], [1.33, 4.715, 22.729], [6.575, 8.225, 22.701], [9.344, 2.962, 20.957], [5.612, 2.832, 17.145], [6.81, 10.112, 18.574], [5.533, 7.786, 12.747], [5.92, 8.21, 18.927], [6.757, 2.303, 14.501], [5.533, 4.693, 19.116], [6.617, 9.975, 20.747], [2.627, 6.466, 22.352], [7.934, 1.288, 18.599], [1.896, 6.492, 18.579], [7.332, 0.784, 15.443], [10.462, 1.213, 21.252], [9.791, 8.353, 17.318], [7.868, 9.967, 22.336], [3.056, 10.334, 16.773], [1.371, 9.967, 20.771], [3.196, 6.257, 16.974], [0.532, 6.562, 17.098], [2.626, 2.964, 22.352], [0.463, 10.06, 17.336], [10.459, 4.713, 21.254], [8.636, 6.81, 18.047], [7.868, 6.466, 22.339], [2.626, 9.966, 22.352], [9.344, 9.964, 20.955], [0.805, 2.43, 14.773], [2.99, 2.927, 16.912], [6.619, 2.965, 20.749], [1.678, 3.187, 18.614], [6.118, 7.252, 14.439], [8.081, 9.361, 17.286], [7.867, 2.963, 22.338], [3.775, 8.216, 22.768], [5.206, 4.718, 21.233], [4.382, 4.671, 17.091], [6.804, 6.328, 18.642], [1.372, 2.96, 20.77], [4.09, 2.967, 20.953], [9.594, 5.11, 17.223], [4.149, 1.349, 17.497], [8.955, 7.828, 13.149], [5.205, 8.22, 21.23], [5.207, 1.218, 21.232], [0.753, 0.421, 10.804], [1.331, 8.217, 22.729], [9.014, 4.713, 22.77], [4.547, 4.467, 15.1], [10.46, 8.216, 21.254], [0.287, 4.79, 19.058], [2.498, 1.291, 18.908], [5.787, 0.101, 16.773], [1.331, 1.217, 22.729], [9.017, 1.212, 22.771], [8.016, 4.444, 18.306], [9.345, 6.465, 20.96], [3.774, 4.717, 22.767], [0.362, 8.255, 19.13], [7.111, 4.77, 14.1], [0.157, 3.05, 17.25], [1.183, 10.385, 15.012], [2.985, 8.224, 18.64], [10.168, 8.55, 15.291], [2.962, 3.219, 13.96], [4.546, 8.141, 16.236], [2.899, 4.677, 18.845], [3.324, 6.702, 12.83], [4.419, 9.296, 13.478]]}, "structure_after_r2SCAN": {"cell_angstrom": [10.5, 10.5, 28.0], "elements": "Si Si Si O O Si O Si O O O O O Si O Si O Si O O O Si O O Si O O O O O Si Si Si O Si Si O Si O O O O Si O Si O O O O O Si Si O O O Si Si O O O Si O O Si O O O O O O O O Hf O O O Hf O O O O O O O O O O O Hf Hf O O O O Hf O Hf Hf Hf Hf Hf O O O O Hf O Hf O Hf Hf O O O O Hf O O Hf O Hf Hf Hf O O Hf Hf O Hf Hf O O O O Hf O O O O O O O O O Ac O Ac O O Ac Ac O O O", "tags": "1000001001111010101000100000111111001100000110100011111111101111011010001222122122122221111112211121212112121222112111222112211122122121112212211111111111", "positions_angstrom": [[4.154, 5.394, 11.669], [4.351, 6.326, 8.811], [2.448, 8.462, 7.963], [2.838, 4.144, 6.122], [7.627, 9.33, 5.265], [5.653, 1.527, 7.712], [5.312, 0.59, 8.972], [7.677, 0.293, 5.959], [6.146, 0.677, 6.392], [9.551, 3.704, 15.525], [1.081, 6.549, 13.667], [3.846, 6.273, 10.34], [9.444, 6.149, 15.331], [7.079, 5.138, 6.065], [2.292, 8.751, 12.638], [1.261, 4.443, 6.372], [1.191, 3.164, 10.578], [0.442, 7.311, 6.313], [4.134, 9.637, 10.898], [1.574, 8.473, 6.579], [0.241, 3.421, 5.571], [9.214, 2.897, 5.887], [8.765, 5.059, 12.097], [8.537, 1.519, 5.228], [8.112, 7.9, 5.895], [5.745, 7.101, 8.653], [7.882, 7.853, 7.516], [10.353, 6.924, 7.764], [0.845, 1.944, 8.612], [9.285, 10.194, 11.989], [0.047, 7.624, 9.268], [9.783, 10.353, 10.457], [9.153, 5.452, 10.617], [9.484, 4.143, 9.668], [7.291, 6.694, 8.505], [4.309, 4.074, 6.801], [3.309, 0.607, 13.134], [3.654, 9.7, 12.453], [3.362, 9.729, 8.31], [4.557, 2.524, 7.113], [8.149, 4.062, 5.503], [8.451, 0.153, 7.377], [8.473, 1.536, 8.245], [9.643, 8.944, 9.658], [3.947, 0.042, 9.568], [7.405, 5.312, 7.657], [1.521, 8.28, 9.268], [3.285, 7.091, 7.877], [7.002, 2.208, 8.315], [9.685, 7.836, 5.46], [10.198, 7.149, 14.322], [10.597, 2.494, 15.665], [7.973, 6.38, 9.908], [3.551, 3.969, 11.852], [7.268, 8.548, 11.767], [8.428, 9.054, 12.749], [1.542, 1.653, 10.05], [8.971, 1.059, 9.716], [7.873, 9.708, 14.123], [4.376, 4.826, 8.235], [2.467, 7.378, 13.565], [2.884, 7.99, 14.983], [9.815, 1.073, 15.604], [0.368, 3.484, 9.139], [0.984, 4.418, 7.992], [3.107, 1.341, 10.008], [5.753, 5.505, 11.938], [9.368, 2.627, 7.485], [10.437, 6.472, 10.396], [7.318, 6.586, 5.33], [1.026, 5.926, 5.734], [5.529, 4.662, 5.875], [2.474, 9.676, 18.567], [4.749, 6.335, 20.871], [7.236, 1.089, 22.63], [4.749, 9.835, 20.873], [7.429, 2.789, 18.61], [7.278, 6.336, 20.674], [2.031, 6.331, 20.695], [6.459, 5.967, 16.843], [7.235, 4.587, 22.628], [4.436, 1.081, 22.691], [5.907, 1.025, 19.084], [9.676, 8.083, 22.694], [1.99, 4.582, 22.651], [7.236, 8.092, 22.624], [10.005, 2.828, 20.879], [6.175, 2.7, 17.084], [7.367, 9.968, 18.49], [5.881, 7.448, 12.559], [6.492, 8.08, 18.91], [7.121, 2.08, 14.431], [6.134, 4.564, 19.054], [7.278, 9.842, 20.67], [3.288, 6.332, 22.274], [8.494, 1.154, 18.469], [2.469, 6.354, 18.479], [7.832, 0.655, 15.394], [11.123, 1.08, 21.174], [10.35, 8.201, 17.262], [8.529, 9.833, 22.258], [3.616, 10.186, 16.741], [2.032, 9.833, 20.693], [3.737, 6.112, 16.878], [1.086, 6.427, 17.004], [3.287, 2.831, 22.274], [0.992, 9.921, 17.311], [11.12, 4.58, 21.176], [9.223, 6.673, 18.044], [8.528, 6.333, 22.261], [3.287, 9.832, 22.275], [10.005, 9.831, 20.877], [1.357, 2.327, 14.682], [3.558, 2.793, 16.835], [7.28, 2.831, 20.671], [2.256, 3.062, 18.507], [6.541, 6.995, 14.236], [8.638, 9.191, 17.258], [8.528, 2.83, 22.26], [4.436, 8.082, 22.69], [5.867, 4.585, 21.155], [4.948, 4.55, 17.007], [7.371, 6.212, 18.55], [2.033, 2.827, 20.692], [4.751, 2.834, 20.875], [10.14, 4.987, 17.12], [4.707, 1.216, 17.439], [9.342, 7.76, 13.105], [5.866, 8.086, 21.152], [5.868, 1.085, 21.154], [0.819, 0.363, 10.702], [1.992, 8.084, 22.651], [9.674, 4.58, 22.692], [5.107, 4.344, 15.049], [11.121, 8.083, 21.176], [0.89, 4.658, 18.99], [3.084, 1.168, 18.842], [6.322, -0.05, 16.731], [1.992, 1.084, 22.651], [9.678, 1.079, 22.693], [8.583, 4.314, 18.209], [10.006, 6.332, 20.882], [4.435, 4.584, 22.689], [0.976, 8.099, 19.066], [7.532, 4.602, 14.1], [0.711, 2.957, 17.144], [1.642, 10.273, 14.946], [3.57, 8.07, 18.57], [10.592, 8.447, 15.241], [3.599, 2.932, 13.897], [5.059, 8.01, 16.057], [3.487, 4.536, 18.771], [3.641, 6.466, 12.877], [4.817, 8.981, 13.314]]}, "run_times": ["melt and quench of 2 cells with the learned potential PET-MAD, 64 runs (154 atoms): 1,925 to 4,629 s each on 4 vCPUs (AMD EPYC, Intel Xeon).", "r²SCAN relaxation, 128 runs (154 atoms): 229 to 1,231 s each on 16 vCPUs (AMD EPYC, Intel Xeon).", "HSE06 single point, 4 runs (154 atoms): 626 to 1,275 s each on 16 vCPUs (AMD EPYC)."]}